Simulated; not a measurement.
{"formula": "CaBi2O6", "space_group": "P-31m", "property": "infrared spectrum", "method": {"name": "r²SCAN, from the harmonic vibrations at Γ and the Born charges", "program": "dft", "known_error": "In our tests of r²SCAN on 200 measured infrared and Raman lines of 41 crystals, half of the frequencies were within 1.6% and nine in ten within 7%, soft ones worst, but no intensity was compared with a measurement."}, "notes": ["By symmetry, the optical modes are 2A1g + 4Eg, seen in Raman spectra alone; 3A2u + 4Eu, seen in infrared spectra alone; and A1u + 2A2g, seen in neither.", "Only a few kinds of bond are examined in naming a mode's motion, so it may also stretch others.", "The lines are at their harmonic, transverse frequencies. Stability away from Γ wasn't calculated. Intensities are areas, averaged over directions and for a mole of the formula as it's written. A relative one has the largest as 100, and is null where symmetry forbids the line. Brackets give the direction of the field that is absorbed. Only the main shares of the kinetic energy are given.", "The values leave out spin–orbit coupling.", "The remaining notes are on the crystal's structure and ground state.", "The gap in r²SCAN is typically 20 to 30% too narrow, by our tests."], "caution": "The crystal's structure or ground state is in some doubt; see the notes after the results.", "structure": {"cell": {"a": 5.534, "c": 5}, "sites": [["Ca", "1a", 0, 0, 0], ["Bi", "2d", "1/3", "2/3", 0.5], ["O", "6k", 0.36, 0, 0.2713]], "relaxed_in": "r²SCAN", "starting_structure": "a calculated one from the Open Quantum Materials Database"}, "values": {"infrared_active_lines": 7, "strongest_line_cm-1": 443, "its_intensity_km_per_mol": 3100, "total_intensity_km_per_mol": 5710, "highest_polar_longitudinal_frequency_cm-1": 595, "lines": [{"frequency_cm-1": 74, "symmetry": "A2g", "relative_intensity": null, "raman_active": false, "kinetic_energy": "Bi 96%"}, {"frequency_cm-1": 165, "symmetry": "A2u (∥ c)", "relative_intensity": 7, "raman_active": false, "kinetic_energy": "O 52%, Ca 48%"}, {"frequency_cm-1": 186, "symmetry": "Eu (⊥ c)", "relative_intensity": 4, "raman_active": false, "kinetic_energy": "Ca 92%"}, {"frequency_cm-1": 192, "symmetry": "Eg", "relative_intensity": null, "raman_active": true, "kinetic_energy": "O 58%, Bi 42%"}, {"frequency_cm-1": 227, "symmetry": "Eg", "relative_intensity": null, "raman_active": true, "kinetic_energy": "Bi 56%, O 44%"}, {"frequency_cm-1": 238, "symmetry": "A2u (∥ c)", "relative_intensity": 2, "raman_active": false, "kinetic_energy": "O 45%, Ca 45%"}, {"frequency_cm-1": 245, "symmetry": "Eu (⊥ c)", "relative_intensity": 44, "raman_active": false, "kinetic_energy": "O 92%"}, {"frequency_cm-1": 297, "symmetry": "A1g", "relative_intensity": null, "raman_active": true, "kinetic_energy": "O 100%"}, {"frequency_cm-1": 438, "symmetry": "Eg", "relative_intensity": null, "raman_active": true, "kinetic_energy": "O 100%", "motion": "stretches Bi–O"}, {"frequency_cm-1": 443, "symmetry": "Eu (⊥ c)", "relative_intensity": 100, "raman_active": false, "kinetic_energy": "O 91%", "motion": "stretches Bi–O"}, {"frequency_cm-1": 482, "symmetry": "A2u (∥ c)", "relative_intensity": 28, "raman_active": false, "kinetic_energy": "O 86%", "motion": "stretches Bi–O"}, {"frequency_cm-1": 484, "symmetry": "A2g", "relative_intensity": null, "raman_active": false, "kinetic_energy": "O 96%", "motion": "stretches Bi–O"}, {"frequency_cm-1": 492, "symmetry": "Eu (⊥ c)", "relative_intensity": 0, "raman_active": false, "kinetic_energy": "O 100%", "motion": "stretches Bi–O"}, {"frequency_cm-1": 564, "symmetry": "A1u", "relative_intensity": null, "raman_active": false, "kinetic_energy": "O 100%", "motion": "stretches Bi–O"}, {"frequency_cm-1": 566, "symmetry": "Eg", "relative_intensity": null, "raman_active": true, "kinetic_energy": "O 97%", "motion": "stretches Bi–O"}, {"frequency_cm-1": 578, "symmetry": "A1g", "relative_intensity": null, "raman_active": true, "kinetic_energy": "O 100%", "motion": "stretches Bi–O"}]}, "ground_state": {"method": "r²SCAN", "program": "dft", "energy_above_hull_meV_per_atom": 28, "magnetic_order": "none"}, "notes_on_the_results": {"notes": ["The Born charges, as means over directions and each element's atoms, are 2.71 for Ca, 4.45 for Bi and −1.94 for O. A line's dipole needn't follow from the mean Born charges, since their principal values run from 2.69 to 5.33 for Bi and from −2.70 to −1.12 for O.", "The remaining notes are on the crystal's structure and ground state.", "Learned potentials relaxed some other structures of this formula and put them higher, and DFT didn't calculate them, so one may still be lower."]}, "run_times": {"this_property": ["r²SCAN DFPT Γ-point phonons, permittivity and Born charges with their ground state (9 atoms, 150 k-points, further k-points of its own for the field's response): 21 s on 16 vCPUs (AMD EPYC)."]}}